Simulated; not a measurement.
{"film": "amorphous In–Zn oxide (In:Zn = 1:5)", "defect": "an oxygen vacancy", "method": "Plane-wave PAW DFT in VASP 6.6.1, with the potentials In_d, Ga_d_GW, Zn, O and H, at 450 eV, in a periodic amorphous cell of about 72 metal atoms, made self-consistent at the one k-point (¼, ¼, ¼). Each run begins with a rough one in PBEsol, which in a charged cell gives a BRMIX warning, as it starts from neutral atoms. Every run is a single point at a structure that r²SCAN relaxed in our DFT code, in a cell that a learned potential had quenched. A defect's structure is a minimum from a search about one site. It needn't be the lowest there, nor its charge the stable one. The cell has one defect for about 100 O, and a uniform background cancels any charge. Its O are matched to the perfect film's by the least movement, which also names any vacant site, and a distance from the defect is from the nearest of that site and its H. r²SCAN and LAK are meta-GGAs, and HSE06 is a screened hybrid. A shift is a core electron's binding energy, as XPS sees it, less its element's mean in the perfect cell. An initial-state shift has no hole, and is that of the depth of r²SCAN's 1s level, for the metals too. A shift with the hole comes from the cost in total energy of taking an electron from one atom's O 1s, In 3d, Ga 2p or Zn 2p shell and out of the cell, while the valence electrons relax, without spin, and the atoms and the other core electrons are held. That cost less the 1s level's depth is set against its mean over eight O, or two atoms of that metal, drawn at random from the perfect cell, and the difference is added to the initial-state shift. A defect's cell is aligned with the perfect one on the levels of the half of the atoms that lie furthest from the defect. The atoms described are any hydroxyl's O, the nearest metal to any H on metal and, where electrons are trapped, the nearby metal or pair of metals whose spheres gain most s electrons in r²SCAN. Beside an H, those must also match the metals that hold the electrons in our DFT code. If that leaves no O or no metal, the most changed one is added, which is that within 4 Å whose 1s level the defect moves most, up or down. In, Ga and Zn count as bonded to O within 2.65, 2.35 and 2.5 Å, and to H within 2.45, 2.2 and 2.25, and H to O within 1.3.", "film's_making": "The film is modelled by 6 cubic, periodic and stoichiometric cells of 150 atoms, with no surface and no hydrogen of their own. A learned potential cooled each from a melt, at 30 K/ps from 1,900 to 700 K, at no pressure. Most compositions were cooled more slowly, but those like this one then tend to crystallise. 2 more of this film's cells were dropped for beginning to crystallise. r²SCAN relaxed the cells to zero pressure, though a cube keeps a shear stress of about 1 GPa, and aged them: it put a vacancy (neutral, and +2) or a proton at each O, or a hydride beside each metal atom, relaxed, undid that and relaxed again, and kept any form that was over 0.04 eV lower with no O–O or metal–metal bond. A wider search can still find lower ones. A sputtered or ALD film isn't made so, and its structure may differ.", "known_errors": "An initial-state shift can have the wrong sign beside a defect: in our first 450 or so defects, r²SCAN's hole added 0.4 to 1.0 eV at a hydroxyl, and took 0.3 to 1.0 eV from a metal with trapped electrons, 0.2 ± 0.1 from a hydride's metal and 0.1 ± 0.2 from an O beside a vacancy. Beside a charged defect that was alone, with no free carriers, the shifts would be roughly 0.2 eV higher for each positive charge and lower for each negative one, which can be 100% of them, and that isn't added. The few drawn atoms leave the zero of the shifts with a hole unsure by about 0.04 eV, or 8% of a shift of 0.5 eV. In five defects' cells, a cutoff of 600 eV or four k-points moved r²SCAN's shifts by at most 0.01 eV, or 2% of their mean size. Between gases, such shifts were within about 5% of those of PySCF with all electrons, though each metal had only two or three gases. No larger cell was tried, and no second code has repeated a film.", "lab_check": "Against hydroxyls' measured O 1s shifts in eight crystalline hydroxides and oxyhydroxides, r²SCAN's were 14% (0.16 eV) off on average, mostly too small, which passes our bar of 25%. LAK's and HSE06's were 12% off. In amorphous InGaZnO₄, ZnGa₂O₄ and ZnAl₂O₄, seven separations of O 1s from a metal's line, less the same in that metal's own oxide, were 92% (0.23 eV) off in r²SCAN, which misses that bar, though the sources themselves scatter by 0.1 to 0.3 eV. The shifts of metal–metal bonds in GaSe and InSe had the right sign and were 33% too small, but are too few for a test. No shift at a vacancy or a hydride was checked.", "series": "XPS shifts: oxygen vacancies in amorphous In–Zn oxide (In:Zn = 1:5)", "cell": {"name": "cell 2, site 143", "atoms_with_no_defect": "In12 Zn60 O78", "side_Å": 12.24, "film's_density_g/cm³": 5.92}, "charge": "+2", "metals_about_the_vacant_site_in_the_perfect_film": "Zn4", "atoms_within_4_Å_of_the_defect_or_described_below,_by_their_numbers_in_this_cell,_xyz_in_Å": "the vacant site: 0.00 0.00 0.00; Zn 16: 1.47 0.71 1.12; O 99: 1.38 1.81 -0.59; O 147: -0.16 0.60 2.27; Zn 65: -1.16 -1.00 1.81; Zn 18: -0.56 2.19 -0.82; Zn 25: 1.14 -2.27 0.03; O 126: 0.74 -1.63 -1.81; O 91: -2.39 1.34 -0.34; O 118: 2.13 -1.13 1.39; O 100: -0.51 -2.70 1.21; Zn 15: -1.19 -1.81 -2.32; Zn 33: -3.12 -0.53 -0.39; Zn 32: 1.34 -0.21 -3.07; O 136: -3.02 -0.60 1.61; O 98: -2.51 -2.24 -1.00; Zn 37: -0.77 2.60 2.43; O 130: -0.51 3.53 0.71; Zn 46: -3.18 1.42 1.49; O 93: 2.25 2.32 2.02; Zn 64: 1.53 3.53 0.58; O 87: -1.26 2.63 -2.61", "about_this_form": ["The film doesn't go back once this defect is undone, so its changes include a lasting rearrangement."], "atoms": [{"line": "O 1s of atom 147", "is": "the most changed O within 4 Å", "neighbours_(and_how_many_O_each_metal_has)": "Zn at 1.94 Å (3 O), Zn at 2.00 Å (4 O), Zn at 2.00 Å (4 O), Zn at 2.09 Å (4 O)", "from_the_defect_Å": 2.35, "in_the_perfect_film": "Zn at 1.91 Å (4 O), Zn at 2.00 Å (4 O), Zn at 2.01 Å (4 O), Zn at 2.05 Å (4 O)", "moved_from_there_Å": 0.38, "initial-state_shift_in_r²SCAN_eV": 0.48, "of_which_the_change_from_the_perfect_film_eV": 0.74, "shift_with_the_hole_eV": {"r²SCAN": 0.46, "LAK": 0.47, "HSE06": 0.46}}, {"line": "Zn 2p of atom 65", "is": "the most changed metal within 4 Å", "neighbours": "O at 1.91, 1.92 and 1.94 Å; nearest metal Zn at 2.99 Å", "from_the_defect_Å": 2.37, "in_the_perfect_film": "O at 1.95, 2.01, 2.02 and 2.05 Å; nearest metal Zn at 2.79 Å", "moved_from_there_Å": 0.4, "initial-state_shift_in_r²SCAN_eV": 0.95, "of_which_the_change_from_the_perfect_film_eV": 1.02, "shift_with_the_hole_eV": {"r²SCAN": 0.84, "LAK": 0.84, "HSE06": 0.91}}], "other_atoms_within_4_Å": {"columns": "the atom (and its neighbours), its distance from the defect in Å, its initial-state shift in r²SCAN, and the change in that from the perfect film, in eV", "rows": ["Zn 16 (4 O) 1.98 0.25 0.34", "O 99 (Zn4) 2.35 0.15 0.69", "Zn 18 (4 O, was 5 O) 2.41 0.20 0.65", "Zn 25 (4 O, was 5 O) 2.54 0.18 0.39", "O 126 (InZn3) 2.55 0.28 0.30", "O 91 (InZn3) 2.76 0.20 0.55", "O 118 (InZn3) 2.78 0.50 0.31", "O 100 (Zn4) 3.00 0.53 0.51", "Zn 15 (4 O) 3.17 -0.05 0.10", "Zn 33 (4 O) 3.19 0.10 0.21", "Zn 32 (4 O) 3.36 -0.07 0.01", "O 136 (Zn4) 3.47 0.13 0.33", "O 98 (Zn4) 3.52 0.22 0.23", "Zn 37 (4 O) 3.64 0.43 0.28", "O 130 (InZn3) 3.64 0.22 0.21", "Zn 46 (4 O) 3.79 0.27 0.23", "O 93 (Zn4) 3.81 0.08 -0.30", "Zn 64 (4 O) 3.89 0.19 0.30", "O 87 (InZn3) 3.91 0.05 0.44"]}, "initial-state_shifts_in_r²SCAN_of_the_cell's_77_O": {"mean_change_from_the_perfect_film_of_the_11_within_4_Å_eV": 0.36, "greatest_eV": {"here": 0.75, "at_the_same_sites_in_the_perfect_film": 0.79}, "number_over_+0.8_eV": {"here": 0, "at_the_same_sites_in_the_perfect_film": 0}}, "rough_addition_to_the_shifts_beside_the_defect_if_it_were_alone,_with_no_background_or_free_carriers,_as_a_point_charge_in_the_film's_calculated_static_permittivity_eV": 0.45, "mean_seconds_for_one_hole_on_16_vCPUs,_with_the_last_two_starting_from_r²SCAN's_orbitals": {"the start in PBEsol": 178, "r²SCAN": 317, "LAK": 650, "HSE06": 2478}, "run_times": ["r²SCAN ground state, with core levels and field gradients, in VASP, 2 runs (149 to 150 atoms): 463 to 599 s each on 16 vCPUs (Intel Xeon).", "single points with a core hole in r²SCAN, then LAK, then HSE06, in VASP, 2 runs (149 atoms): 3,546 to 3,703 s each on 16 vCPUs (AMD EPYC).", "LAK ground state, with core levels and field gradients, in VASP (149 atoms): 735 s on 16 vCPUs (AMD EPYC).", "HSE06 ground state, with core levels and field gradients, in VASP (149 atoms): 1,651 s on 16 vCPUs (AMD EPYC)."]}